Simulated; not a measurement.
{"formula": "C12H14N8S2", "space_group": "C2/c", "property": "effective masses", "method": {"name": "r²SCAN+rVV10 without spin–orbit coupling or phonons, as the bare bands' conductivity masses, averaged over each edge's carriers at 300 K", "program": "The DFT code and BoltzTraP2 26.3.1"}, "notes": ["A carrier's mass is the harmonic mean over directions.", "The distance to the next band is the least at one k-point, among the states within 0.1 eV of the edge.", "Coordinates of k are in the reciprocal axes of the conventional cell.", "The remaining notes are on the crystal's structure and ground state.", "In a crystal of molecules, the gap in r²SCAN+rVV10 was typically 35 to 45% narrower than by G₀W₀ in our tests."], "values": {"electron_mass_mₑ": 4.6, "electron_masses_by_direction_mₑ": {"at 5° from c": 3.0, "along b": 4.2, "at 5° from the normal to the bc plane": 12}, "electron_density_of_states_mass_mₑ": 5.2, "effective_density_of_conduction_states_at_300_K_per_cm3": 2.9e+20, "conduction_bottom_at": "zone-boundary point k = (0.5, 0.5, 0)", "distance_to_the_next_conduction_band_eV": 0.0, "hole_mass_mₑ": 4.3, "hole_masses_by_direction_mₑ": {"at 6° from c": 2.6, "along b": 3.5, "at 6° from the normal to the bc plane": 30}, "hole_density_of_states_mass_mₑ": 5.4, "effective_density_of_valence_states_at_300_K_per_cm3": 3.2e+20, "valence_top_at": "zone-boundary point k = (0.5, 0.5, 0)", "distance_to_the_next_valence_band_eV": 0.0}, "structure": {"cell": {"a": 17.781, "b": 7.473, "c": 13.661, "beta": 128.23}, "sites": [["C", "8f", 0.0023, 0.1065, 0.0851], ["C", "8f", 0.0798, 0.0998, 0.5382], ["C", "8f", 0.0829, -0.0066, 0.6245], ["C", "8f", 0.0891, 0.3777, 0.9647], ["C", "8f", 0.1443, 0.2902, 0.8399], ["C", "8f", 0.1715, 0.0139, 0.2573], ["H", "8f", 0.0033, 0.1883, 0.1515], ["H", "8f", 0.0227, 0.3012, 0.9147], ["H", "8f", 0.0798, 0.507, 0.9926], ["H", "8f", 0.1426, 0.1768, 0.5682], ["H", "8f", 0.1455, 0.3023, 0.0468], ["H", "8f", 0.1952, 0.1518, 0.287], ["H", "8f", 0.2296, 0.0635, 0.7722], ["N", "8f", 0.1159, 0.4091, 0.8852], ["N", "8f", 0.1232, 0.4255, 0.3524], ["N", "8f", 0.1531, 0.4464, 0.2879], ["N", "8f", 0.1675, 0.3794, 0.7778], ["S", "8f", 0.1507, 0.0628, 0.8659]], "relaxed_in": "r²SCAN+rVV10", "starting_structure": "a measured one from the Crystallography Open Database"}, "ground_state": {"method": "r²SCAN+rVV10", "program": "dft", "energy_above_hull_meV_per_atom": 277, "magnetic_order": "none"}, "notes_on_the_results": {"notes": ["The remaining notes are on the crystal's structure and ground state.", "Its volume ends 7% smaller than in the measured structure from which it began. The calculation leaves out thermal and zero-point expansion."], "on_the_method": {"known_error": "We have no test on crystals of molecules or on bands as narrow as its electrons' and holes', whose masses depend strongly on the functional, and whose real carriers often hop as small polarons."}}, "run_times": {"this_property": ["r²SCAN+rVV10 single point with band energies, 6 runs (72 atoms, 18 k-points): from 16 s (bands at 23 k-points) to 3.8 min (bands at 320 k-points) on 16 vCPUs (Intel Xeon), summing to 9.4 min.", "BoltzTraP2, band interpolation and Boltzmann transport (72 atoms, 11 bands, 464 irreducible k-points): 9 s on 4 vCPUs (AMD EPYC).", "Together these used 2.5 vCPU-hours."]}}